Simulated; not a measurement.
{"formula": "Sr6AlSb2", "space_group": "P-62m", "property": "orbital make-up of the electronic states", "method": {"name": "r²SCAN+rVV10, with Löwdin's projections of the states", "program": "our DFT code", "known_error": "In our tests on 61 crystals, our DFT code and VASP agreed within 0.05 eV on a centre and 1 point on a share nine times in ten, but another choice of orbitals often changes a share by 10 to 60% of itself, and typically moves a centre by 0.1 eV, or by 0.3 for an early metal's d and 0.7 for a metal's p."}, "notes": ["Our DFT code projects the states on free atoms' orbitals, made orthogonal by Löwdin's method, and our own script averages over energy, so counts and shares are approximate.", "A shell's centre is the mean energy of the middle 80% of its filled states, over all its element's atoms, and its marks are the means around their 10% and 90% points. Its count includes its share of the bonds, so a formally empty shell has one too.", "Energies are from the Fermi level, and states are counted down to −17 eV. A shell may have gaps between its marks, so its centre is a mean and needn't be a level. Weight in a distant band can pull a mark far out, and the centre too.", "Densities of states are of both spins, and are converged to about 5%, except beside narrow peaks and in dips. Those at the Fermi level are averaged over about 0.1 eV, so beside a steep edge they take in its tail.", "The rest of the states lies in shells that aren't named, such as most elements' outer s, or in no orbital, as between the atoms. Most metals' empty p shells aren't projected on, so their neighbours' counts and shares take in part of that weight.", "The empty d shell of Sr is projected on for the shares, and not for the counts.", "The d shell of Sr is wide enough to take in part of the neighbours' states, so its weight at the Fermi level can be too high.", "These states are calculated without spin–orbit coupling, which would split Sb 5p."], "caution": "The crystal's structure or ground state is in some doubt; see the notes after the results.", "structure": {"cell": {"a": 8.71, "c": 5.119}, "sites": [["Sr", "3f", 0.4125, 0, 0], ["Sr", "3g", 0.7463, 0, 0.5], ["Al", "1a", 0, 0, 0], ["Sb", "2d", "1/3", "2/3", 0.5]], "relaxed_in": "r²SCAN+rVV10", "starting_structure": "a calculated one from the Alexandria database"}, "values": {"filled_shells": {"Al 3p": {"electrons_per_atom": 3.7, "centre_eV": -1.04, "lower_mark_eV": -1.8, "upper_mark_eV": -0.5}, "Sb 5s": {"electrons_per_atom": 1.8, "centre_eV": -9.33, "lower_mark_eV": -9.5, "upper_mark_eV": -8.6}, "Sb 5p": {"electrons_per_atom": 4.9, "centre_eV": -2.54, "lower_mark_eV": -3.3, "upper_mark_eV": -1.6}}, "states_at_the_fermi_level_per_eV_per_atom": 0.32, "mean_states_per_eV_per_atom_in_ranges_from_the_fermi_level": {"−1.5 to 0 eV": 0.51, "−0.3 to 0 eV": 0.39, "0 to 0.3 eV": 0.21, "0 to 1.5 eV": 0.91}, "shares_at_the_fermi_level_percent": {"Sr 4d": 72, "Sb 5p": 4, "Al 3p": 3, "the rest": 21}, "states_at_the_fermi_level_per_eV_per_atom_of_its_element": {"Sr 4d": 0.34, "Al 3p": 0.094, "Sb 5s": 0.002, "Sb 5p": 0.056}}, "ground_state": {"method": "r²SCAN+rVV10", "program": "our DFT code", "energy_above_hull_meV_per_atom": 42, "magnetic_order": "ferromagnetic", "kind_of_order_is_decided_in_this_method": false}, "notes_on_the_results": {"notes": ["Within 1.5 eV of the Fermi level the density of states, per eV and atom and averaged over about 0.1 eV, is highest (1.55) at +1.05 eV. It stays above half of that from +0.33 to +1.28 eV. Within 1.5 eV of the Fermi level it is lowest (0.15) at −0.65 eV.", "The remaining notes are on the crystal's structure and ground state.", "The magnetic order is undecided, since a rougher run with opposed spins, which are slight within the atomic spheres, ended near or below parallel spins and wasn't followed up. DFT often gives a metal weak moments that the real one lacks, so this one's may not be real."]}, "run_times": {"this_property": ["Our DFT code, r²SCAN+rVV10 single point with density of states, 2 runs (9 atoms, 175 k-points, 1,053-point k-mesh for the density of states, spin-polarised): 78 s each on 16 vCPUs (AMD EPYC).", "Of these, the runs added for the analysis of the shells (methods run: r²SCAN+rVV10) used 21 vCPU-minutes.", "Of these, the runs added for the analysis of the Fermi level (methods run: r²SCAN+rVV10) used 21 vCPU-minutes.", "A calculation may also rest on runs that weren't added for it."]}}